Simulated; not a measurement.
{"formula": "Sc2Se2S", "space_group": "C2/m", "property": "point defect", "of": {"defect": "interstitial S"}, "method": {"name": "r²SCAN supercell at one k-point, searched from several starting structures in PBEsol, corrected for its size, and set against HSE06's band edges", "program": "VASP 6.6.1, with our DFT code for the band edges and the permittivity, and pydefect 0.10.1 for the correction"}, "notes": ["Charges from 0 to −2 were calculated, in a supercell of 50 atoms whose images lie 10.5 Å apart. There, at one mean-value k-point, away from Γ, VASP relaxed nine defect structures with PBEsol, and then, with r²SCAN, the best at each charge that the defect held. A relaxation stops, often at its first step in the second functional, once it is predicted to gain under 4 meV more in the first or 8 meV in the second, and that gain is counted. One that runs out of steps may have up to 50 meV left. The size correction (after Kumagai and Oba) uses a static permittivity of 21 to 25 by axis.", "Only its likeliest places were calculated, so a lower one may have been missed. Only the nearest neighbours are listed, so longer bonds may be left out."], "caution": "Some of these results are doubtful; see the notes after them.", "values": {"host_band_gap_eV": 1.53, "stable_charges": [0], "further_charges_may_be_stable": true, "transition_levels": [], "formation_energy_with_fermi_level_at_valence_band_top_eV": {"0": 1.62}, "formation_energy_with_fermi_level_in_mid_gap_eV": 1.62, "growth_for_these_energies": {"favours_the_defect": "most", "chemical_potentials_from_elements_at_0_K_eV": {"S": -0.38}, "in_equilibrium_with": ["the phases into which the crystal would decompose, in its place", "elemental Se", "solid Sc₂S₃ from the Materials Project", "solid Sc₂Se₃ from the Materials Project"]}, "opposite_growth": {"chemical_potentials_from_elements_at_0_K_eV": {"S": -1.92}, "in_equilibrium_with": ["the phases into which the crystal would decompose, in its place", "solid Sc₂S₃ from the Materials Project", "solid Sc₃S₄ (structure by analogy)"], "adds_to_formation_energy_eV": 1.54}}, "structure": {"cell": {"a": 6.524, "b": 11.458, "c": 6.487, "beta": 107.19}, "sites": [["Sc", "2a", 0, 0, 0], ["Sc", "2d", 0, 0.5, 0.5], ["Sc", "4g", 0, 0.3376, 0], ["Se", "8j", 0.2422, 0.164, 0.252], ["S", "4i", 0.2746, 0, 0.7685]], "relaxed_in": "r²SCAN", "starting_structure": "a calculated one, made by putting other elements into a structure from the Materials Project or the Crystallography Open Database and relaxing it with the learned potential PET-OMat"}, "ground_state": {"method": "r²SCAN", "program": "our DFT code", "energy_above_hull_meV_per_atom": 8, "magnetic_order": "none"}, "notes_on_the_results": {"notes": ["Aligned by the mean electrostatic potential, HSE06's valence-band top lies 0.23 eV below r²SCAN's, and its conduction-band bottom 0.28 eV above r²SCAN's, whose gap is 1.02 eV with the supercell's settings. Unless it is said below, a deep level stays put while those edges move, so its depth changes by that edge's shift.", "The defect is neutral at every Fermi level, with no level in the gap.", "At a charge of 0, it has 1 S at 2.15 Å and 1 Sc at 2.52 Å, and one S atom has moved 1.2 Å away from it.", "These energies put the crystal 8 meV per atom above its competing phases of other formulas, which is within the functional's error, so it is taken as level with them, which narrows the chemical potentials' range or fixes them. From its element at 0 K, whatever else that would form, it costs 0.38 eV less.", "No run was made at a positive charge, since the search stops where PBEsol shows no level of the defect's own for more holes, so such a state isn't ruled out.", "With the Fermi level at the valence-band top, the formation energy is 6.82 eV at a charge of −2. By these runs that charge is never stable, and in a larger cell the defect may not keep it.", "The remaining notes are on the crystal's structure and ground state.", "At its size, the gap in r²SCAN is typically 20 to 40% too narrow, by our tests, and can be under half the real one."], "on_the_method": {"known_error": "This sort of defect wasn't checked systematically, but donors' levels deeper than 0.1 eV were 0.4 eV from measured ones on average, and anion vacancies' 0.6 eV; formation energies were 0.5 eV off for Schottky and Frenkel pairs, nearly all in halides, and a like calculation of neutral oxygen vacancies was 0.8 eV off."}}, "run_times": {"this_property": ["Our DFT code, r²SCAN single point (10 atoms, 36 k-points): 5 s on 4 vCPUs (AMD EPYC 9R45).", "Our DFT code, HSE06 single point with band energies (10 atoms, 80 k-points, bands at 2 k-points): 2.6 min on 16 vCPUs (Intel Xeon).", "Our DFT code, r²SCAN single point with band energies (10 atoms, 100 k-points, bands at 4 k-points): 13 s on 4 vCPUs (Intel Xeon 6975P-C).", "Our DFT code, r²SCAN DFPT Γ-point phonons, permittivity and Born charges with their ground state (10 atoms, 80 k-points, further k-points of its own for the field's response): 3.5 min on 4 vCPUs (Intel Xeon Gold 6455B).", "pydefect, finite-size charge corrections, 5 runs: 2 to 3 s each on 4 vCPUs (AMD EPYC), summing to 12 s.", "Its runs, timed or not, include those on the perfect crystal, and any on an element, but not those behind its hull of competing phases."]}}